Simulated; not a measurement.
{"formula": "Ba3Pd4In2", "space_group": "C2/m", "property": "electric field gradients and quadrupole couplings", "method": {"name": "r²SCAN", "program": "our DFT code", "known_error": "In our tests on 74 crystals, 83 quadrupole couplings of various elements lay typically 10% from the measured ones, and within 25% four times in five, though small ones can be far off."}, "notes": ["The gradients are for atoms at rest. Vzz is the tensor's principal value of largest size. A coupling is the size of eQVzz/h, for the isotope's tabulated quadrupole moment Q (Stone, IAEA, INDC(NDS)-0833, 2021). A site's number counts its element's sites in the structure's order.", "Spin–orbit coupling is left out, which can move the gradients at and beside In. In our tests it moved some heavy elements' by next to nothing, and Bi's in Bi₂Se₃ by over half."], "caution": "Some of these results are doubtful; see the notes after them.", "values": {"sites": {"Ba1": {"Vzz_1e21_V_per_m2": -15.8, "asymmetry": 0.3, "isotope": "137Ba", "quadrupole_coupling_size_MHz": 90.3, "highest_NQR_line_MHz": 45.8}, "Ba2": {"Vzz_1e21_V_per_m2": -7.67, "asymmetry": 0.76, "isotope": "137Ba", "quadrupole_coupling_size_MHz": 43.8, "highest_NQR_line_MHz": 23.9}, "Pd1": {"Vzz_1e21_V_per_m2": 10.1, "asymmetry": 0.66, "isotope": "105Pd", "quadrupole_coupling_size_MHz": 161, "highest_NQR_line_MHz": 45.2}, "Pd2": {"Vzz_1e21_V_per_m2": 8.72, "asymmetry": 0.12, "isotope": "105Pd", "quadrupole_coupling_size_MHz": 139, "highest_NQR_line_MHz": 41.6}, "In": {"Vzz_1e21_V_per_m2": 14.7, "asymmetry": 0.13, "Vzz_axis": "at 81° to its shortest bond (to Pd)", "isotope": "115In", "quadrupole_coupling_size_MHz": 275, "highest_NQR_line_MHz": 45.8}}}, "structure": {"cell": {"a": 11.615, "b": 4.677, "c": 9.226, "beta": 100.28}, "sites": [["Ba", "2a", 0, 0, 0], ["Ba", "4i", 0.3758, 0, 0.6142], ["Pd", "4i", 0.0856, 0, 0.6424], ["Pd", "4i", 0.2626, 0, 0.9135], ["In", "4i", 0.3199, 0, 0.2135]], "relaxed_in": "r²SCAN", "starting_structure": "a calculated one from the Alexandria database"}, "ground_state": {"method": "r²SCAN", "program": "our DFT code", "energy_above_hull_meV_per_atom": 12, "magnetic_order": "none"}, "notes_on_the_results": {"notes": ["By Löwdin's projections, In's p orbital along the axis of Vzz holds 0.66 electrons, and the two across it 0.75 each on average. These counts move charge from anions to cations, so they compare only between sites with like neighbours, and to about 0.03 electron. In our tests an imbalance of under 0.2 electron followed the gradient poorly.", "The gradient at Pd1 and Pd2 is what is left of large parts that cancel. In our repeats of gradients over 0.3 × 10²¹ V/m² that passed our other checks, our DFT code's and VASP's sizes differed by over a quarter at 3 of 36 sites of Pd and 12 of 55 of Pt.", "At Ba1, Ba2, Pd1 and Pd2, a coarser mesh of k-points may change the gradient by up to a quarter, or by 0.04 × 10²¹ V/m² where it is small."]}, "run_times": {"this_property": ["Our DFT code, r²SCAN single point with electric field gradients, 2 runs (9 atoms): 23 s (784 k-points) and 30 s (1,728 k-points) on 16 vCPUs (AMD EPYC).", "Our DFT code, r²SCAN single point (9 atoms, 432 k-points): 17 s on 16 vCPUs (AMD EPYC).", "Together these used 19 vCPU-minutes."]}}